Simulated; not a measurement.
{"formula": "Sr2AuZnN", "space_group": "P2_1/m", "property": "Mössbauer parameters", "of": {"nucleus": "197Au"}, "method": {"name": "r²SCAN", "program": "dft", "known_error": "Those of linear gold(I) were 11 to 38% too small, and those of square-planar gold(III) up to 1.9 mm/s off, most of all where the measured one is near zero."}, "notes": ["Spin–orbit coupling is left out, which can move the gradients at and beside Au. In our tests it moved some heavy elements' by next to nothing, and Bi's in Bi₂Se₃ by over half.", "Where the asymmetry is near 1, the signs and Vzz's axis say little.", "The line was fitted to shifts from −1.47 to +2.45 mm/s, so one outside that range may be further off."], "values": {"sites": {"Au": {"isomer_shift_mm_per_s": null, "quadrupole_splitting_mm_per_s": 2.8, "Vzz_1e21_V_per_m2": 23.8, "asymmetry": 0.84, "Vzz_axis": "at 87° to its shortest bond (to Zn)"}}}, "structure": {"cell": {"a": 7.187, "b": 4.013, "c": 8.534, "beta": 108.4}, "sites": [["Sr", "2e", 0.1781, 0.25, 0.3768], ["Sr", "2e", 0.1954, 0.25, 0.9616], ["Au", "2e", 0.6864, 0.25, 0.303], ["Zn", "2e", 0.5455, 0.25, 0.7428], ["N", "2e", 0.8247, 0.25, 0.8316]], "relaxed_in": "r²SCAN", "starting_structure": "a calculated one from the Alexandria database"}, "ground_state": {"method": "r²SCAN", "program": "dft", "energy_above_hull_meV_per_atom": 65, "magnetic_order": "none"}, "notes_on_the_results": {"notes": ["The parameters are for atoms at rest. Velocities are for the γ ray of 77.3 keV. The splitting has the sign of eQVzz, for the ground level's tabulated quadrupole moment Q of +547 mb (Stone, IAEA, INDC(NDS)-0833, 2021).", "At Au the isomer shift comes out as +6.43 mm/s.", "By Löwdin's projections in the DFT code, Au's d orbitals hold 9.74 electrons, and dxy + dx²−y² − (dxz + dyz)/2 − dz² is −0.01, with z along the axis of Vzz. These counts move charge from anions to cations, so they compare only between sites with like neighbours, and to about 0.03 electron. A positive imbalance makes Vzz more positive, but uneven p orbitals, which aren't counted, often outweigh it.", "The isomer shift is against a source in Pt, from the density at the nucleus by a straight line that is fitted to the measured shifts of 12 sites. It misses those by nearly a fifth of their range, so the shift isn't given as a value."]}, "run_times": {"this_property": ["r²SCAN single point with electric field gradients (10 atoms, 1,764 k-points): 89 s on 16 vCPUs (Intel Xeon).", "r²SCAN single point with electric field gradients on a coarser k-mesh as a check (10 atoms, 792 k-points): 74 s on 4 vCPUs (Intel Xeon).", "r²SCAN single point (10 atoms, 378 k-points): 17 s on 16 vCPUs (AMD EPYC).", "Together these used 33 vCPU-minutes."]}}